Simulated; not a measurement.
{"material": "amorphous Nb₆₇Hf₃₃ oxide", "family": "optical oxide films and glasses", "design": {"base": "Nb", "second": "Hf", "second_percent": 33, "third": null, "third_percent": 0, "fourth": null, "fourth_percent": 0}, "nominal_atomic_percent": {"Hf": 9.9, "Nb": 20.09, "O": 70.01}, "method": "One cell of this glass, which learned potentials quenched from the melt and DFT then relaxed. One cell's values scatter about the glass's. Springs kept the hot anions from pairing. So fast a quench leaves more disorder than a real glass has, and the composition may really crystallise or unmix. VASP then calculated the cells in r²SCAN+rVV10 at one k-point, without spin. A cell counts as relaxed if no force is over 0.15 eV/Å. A learned potential proposes how the ions follow a strain or a field, and directions in which it slides are pinned. That can leave one cell's modulus a fifth too high. The moduli are Voigt's averages, an upper bound. Neighbours are counted within 1.32 times the cation's usual distance to its three nearest anions, and their means are over the cations. The mean bond length averages each kind of bond's median. The formation energy is from the elements' crystals and molecules, whose runs had their own cutoff and k-meshes, with no correction. The electrons' responses are plain r²SCAN's. The spectrum is of independent electrons on a finer mesh, with the empty bands raised by HSE06's shift. Tauc's line is fitted where α is 30,000 to 200,000 per cm, and no gap is given where it ends well below the cells' lowest transitions. The index is at 633 nm, from ε∞ in a finite field, with that spectrum's dispersion.", "check_against_measurements": {"summary": "Against measurements on dense films and bulk glasses of oxides and oxynitrides, this method's mean error, and its root-mean-square error in a change, were: density 1% low and 5% (45 cases); Young's modulus 18% low and 21% (29 cases); index 1% high and 3% (34 cases); dielectric constant κ 3% low and 37% (76 cases); Tauc gap 13% low and 23% (31 cases, and 1 with no value). Over amorphous materials of all sorts, they were 1% high and 2% for 50 bond lengths, and 1% high and 13% for 53 coordination numbers. No formation energy or thermal conductivity was compared.", "properties": {"density": {"bar": "met", "least_change_taken_as_resolved": "12%"}, "Young's modulus": {"bar": "missed, with an error in a change of 21% (23% among films), against a bar of 11% and 64% for predicting no change", "least_change_taken_as_resolved": "26%"}, "refractive index": {"bar": "missed, with an error in a change of 4.1% among films, against a bar of 3.5% and 19% for predicting no change", "least_change_taken_as_resolved": "7%"}, "dielectric constant κ": {"bar": "missed, with an error in a change of 37% (45% among films), against a bar of 15% and 90% for predicting no change", "least_change_taken_as_resolved": "57%"}, "Tauc gap": {"bar": "missed, with an error in a change of 23%, against a bar of 9% and 39% for predicting no change", "least_change_taken_as_resolved": "26%"}, "mean bond length": {"bar": "missed, with an error in a change of 2.7% among films, against a bar of 2% and 22% for predicting no change", "least_change_taken_as_resolved": "4%"}, "mean coordination number": {"bar": "missed, with an error in a change of 13% (15% among films), against a bar of 10% and 69% for predicting no change", "least_change_taken_as_resolved": "17%"}}}, "atoms_in_the_cell": {"Hf": 10, "Nb": 20, "O": 70}, "density_g_per_cm3": 6.286, "youngs_modulus_gpa": 119.447, "mean_coordination": 6.267, "mean_bond_length_angstrom": 2.043, "formation_energy_ev_per_atom": -3.134, "static_dielectric_constant": 21.758, "refractive_index": 2.227, "tauc_gap_ev": 4.162, "bulk_modulus_gpa": 101.914, "shear_modulus_gpa": 45.777, "electronic_dielectric_constant": 4.731, "hse06_gap_between_levels_at_gamma_ev": 3.933, "failures": [], "structure_from_the_learned_potential": {"cubic_cell_side_angstrom": 10.783, "positions_angstrom": {"Hf": [[2.678, 4.962, 8.752], [2.164, 10.134, 3.009], [7.292, 4.215, 3.899], [4.278, 7.578, 7.912], [1.502, 9.128, 8.42], [1.077, 7.147, 0.633], [9.511, 8.854, 6.316], [7.477, 0.141, 0.829], [1.023, 2.078, 8.973], [5.96, 10.559, 6.507]], "Nb": [[9.292, 5.388, 1.49], [6.095, 5.361, 10.209], [5.625, 2.738, 7.302], [4.03, 9.043, 0.462], [1.849, 7.347, 5.521], [5.037, 1.818, 2.042], [7.554, 8.56, 8.671], [5.523, 9.824, 3.551], [1.3, 4.038, 4.382], [8.24, 7.924, 2.986], [8.23, 1.299, 8.327], [0.473, 1.033, 5.833], [10.38, 2.414, 1.865], [8.467, 0.806, 3.878], [4.341, 5.161, 5.626], [7.388, 5.672, 6.909], [3.036, 4.043, 0.947], [10.558, 6.15, 8.519], [4.589, 6.756, 2.693], [0.459, 10.429, 0.44]], "O": [[3.108, 3.886, 4.835], [7.091, 10.278, 4.882], [1.415, 0.123, 9.414], [0.689, 4.49, 8.303], [0.235, 1.69, 0.097], [6.494, 0.664, 2.835], [3.101, 7.458, 0.889], [7.822, 7.54, 6.71], [3.61, 8.989, 9.367], [4.046, 3.848, 7.424], [2.775, 8.521, 6.904], [6.061, 4.128, 5.832], [3.382, 5.232, 2.342], [1.94, 5.26, 0.007], [2.954, 5.989, 6.88], [4.692, 9.676, 5.21], [1.554, 8.687, 4.387], [6.717, 7.027, 9.31], [1.631, 6.939, 8.906], [5.482, 5.541, 3.974], [5.476, 6.415, 6.712], [9.473, 10.304, 0.319], [0.224, 7.352, 6.751], [9.136, 3.913, 2.846], [8.956, 7.484, 1.359], [2.585, 3.129, 9.691], [9.359, 8.04, 4.452], [0.169, 6.054, 2.055], [7.642, 2.747, 7.307], [5.696, 9.592, 1.211], [8.684, 1.478, 1.944], [2.87, 10.338, 0.902], [3.475, 6.706, 4.615], [4.072, 0.358, 3.101], [1.161, 3.465, 2.589], [6.369, 4.523, 8.527], [8.284, 5.186, 5.431], [5.81, 1.401, 0.467], [0.782, 0.606, 2.158], [0.371, 9.986, 6.974], [4.743, 4.156, 0.187], [5.752, 8.954, 7.721], [5.868, 3.299, 2.721], [9.567, 10.697, 5.322], [8.107, 1.562, 10.081], [0.653, 8.73, 10.201], [3.224, 2.293, 1.599], [8.007, 10.251, 7.402], [10.086, 3.834, 0.634], [1.726, 0.497, 4.672], [10.189, 1.684, 3.883], [7.686, 2.287, 4.562], [0.437, 3.078, 5.647], [6.02, 1.081, 8.224], [4.249, 6.156, 9.311], [7.231, 9.756, 9.967], [0.922, 5.796, 4.735], [0.94, 8.916, 1.824], [9.416, 8.249, 8.48], [5.533, 6.561, 1.152], [7.883, 5.931, 2.885], [3.922, 8.654, 2.829], [1.714, 1.513, 7.183], [6.264, 7.989, 3.394], [10.237, 6.23, 10.317], [8.216, 9.803, 2.563], [10.031, 1.611, 7.935], [8.873, 5.455, 8.054], [5.166, 1.598, 5.936], [7.666, 5.037, 0.269]]}}, "structure_relaxed_by_dft": {"cubic_cell_side_angstrom": 10.795, "positions_angstrom": {"Hf": [[2.666, 4.984, 8.764], [2.198, 10.139, 3.022], [7.31, 4.211, 3.905], [4.287, 7.61, 7.905], [1.538, 9.158, 8.459], [1.037, 7.168, 0.65], [9.515, 8.883, 6.323], [7.479, 0.138, 0.83], [0.998, 2.082, 8.997], [5.977, 10.577, 6.498]], "Nb": [[9.285, 5.382, 1.452], [6.038, 5.371, 10.232], [5.644, 2.746, 7.327], [4.052, 9.018, 0.464], [1.834, 7.346, 5.543], [5.04, 1.83, 2.037], [7.561, 8.556, 8.679], [5.599, 9.835, 3.522], [1.314, 4.013, 4.357], [8.268, 7.906, 2.983], [8.228, 1.278, 8.37], [0.504, 1.021, 5.868], [10.395, 2.406, 1.869], [8.491, 0.812, 3.883], [4.347, 5.157, 5.648], [7.387, 5.678, 6.922], [2.952, 4.035, 0.966], [10.553, 6.178, 8.518], [4.598, 6.751, 2.735], [0.468, 10.432, 0.449]], "O": [[3.124, 3.901, 4.808], [7.127, 10.31, 4.889], [1.423, 0.132, 9.459], [0.679, 4.509, 8.302], [0.221, 1.682, 0.105], [6.51, 0.701, 2.843], [3.049, 7.492, 0.875], [7.823, 7.564, 6.734], [3.599, 8.998, 9.369], [4.046, 3.869, 7.441], [2.771, 8.532, 6.902], [6.069, 4.121, 5.852], [3.397, 5.239, 2.33], [1.922, 5.296, 0.002], [2.954, 6.009, 6.887], [4.73, 9.698, 5.187], [1.575, 8.679, 4.384], [6.691, 7.065, 9.367], [1.612, 6.955, 8.887], [5.509, 5.543, 4.002], [5.483, 6.434, 6.711], [9.492, 10.303, 0.354], [0.204, 7.342, 6.72], [9.139, 3.896, 2.823], [8.977, 7.51, 1.338], [2.544, 3.152, 9.729], [9.37, 8.069, 4.464], [0.143, 6.04, 2.065], [7.651, 2.75, 7.355], [5.716, 9.618, 1.247], [8.715, 1.437, 1.949], [2.888, 10.311, 0.9], [3.487, 6.707, 4.624], [4.102, 0.345, 3.08], [1.196, 3.481, 2.525], [6.356, 4.552, 8.535], [8.285, 5.198, 5.44], [5.834, 1.414, 0.467], [0.824, 0.612, 2.161], [0.375, 9.979, 7.006], [4.693, 4.193, 0.196], [5.762, 8.979, 7.729], [5.886, 3.308, 2.733], [9.61, 10.721, 5.321], [8.144, 1.576, 10.121], [0.64, 8.738, 10.204], [3.236, 2.263, 1.545], [8.027, 10.25, 7.394], [10.08, 3.825, 0.609], [1.746, 0.48, 4.692], [10.224, 1.718, 3.869], [7.711, 2.29, 4.576], [0.49, 3.055, 5.661], [6.043, 1.077, 8.242], [4.242, 6.185, 9.304], [7.266, 9.808, 9.945], [0.961, 5.764, 4.724], [0.94, 8.933, 1.833], [9.434, 8.24, 8.488], [5.487, 6.607, 1.141], [7.913, 5.934, 2.89], [3.946, 8.645, 2.81], [1.739, 1.475, 7.237], [6.287, 7.982, 3.405], [10.236, 6.23, 10.331], [8.157, 9.799, 2.583], [10.036, 1.601, 7.948], [8.866, 5.47, 8.079], [5.195, 1.618, 5.943], [7.627, 5.065, 0.272]]}}, "run_times": ["melt and quench on the learned potential PET-MAD-S 1.6 (with VASP's single points, to correct its pressure), 6 runs (97 to 100 atoms): 6,517 to 10,797 s each on 4 vCPUs (AMD EPYC).", "r²SCAN+rVV10 relaxation in VASP, 6 runs (97 to 100 atoms): 353 to 1,200 s each on 16 vCPUs (AMD EPYC, Intel Xeon).", "r²SCAN response to a field in VASP, 4 runs (100 atoms): 1,561 to 3,611 s each on 16 vCPUs (AMD EPYC, Intel Xeon).", "r²SCAN+rVV10 force constants in VASP, 4 runs (100 atoms): 622 to 2,183 s each on 16 vCPUs (AMD EPYC, Intel Xeon).", "r²SCAN+rVV10 elastic constants in VASP, 6 runs (97 to 100 atoms): 813 to 1,777 s each on 16 vCPUs (AMD EPYC, Intel Xeon).", "HSE06 levels in VASP, 4 runs (100 atoms): 175 to 319 s each on 16 vCPUs (AMD EPYC, Intel Xeon).", "r²SCAN optical spectrum in VASP, 4 runs (100 atoms): 702 to 1,197 s each on 16 vCPUs (AMD EPYC, Intel Xeon).", "r²SCAN response to a field in VASP (again, by damped steps, as the Born charges had missed their sum rule) (100 atoms): 8,278 s on 16 vCPUs (AMD EPYC)."]}